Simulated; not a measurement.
{"formula": "SmBi2O4I", "space_group": "P4/mmm", "property": "Seebeck coefficient against doping and temperature", "of": {"carriers": "electrons"}, "method": {"name": "Boltzmann equation at a constant relaxation time, on r²SCAN's bands with spin–orbit coupling", "program": "VASP 6.6.1 and BoltzTraP2 26.3.1", "known_error": "In our only tests with gaps over 1 eV in r²SCAN, on three oxides and TiCoSb, whose gaps reach 2.2 eV, it fell short of all 14 measured coefficients, typically by a third."}, "notes": ["The bands are VASP's, with its own PAW files, since our DFT code can't give spin–orbit coupling with the PAW files that we made to hold 4f in the core. So their gap without the coupling can differ from the ground state's.", "BoltzTraP2 interpolated the bands from 237 k-points that symmetry leaves distinct, and misses further points near the edges by about 1 meV.", "Each mass is that of one parabolic band with as many electrons and the same conductivity or Seebeck coefficient.", "The values without an axis are for grains of all orientations side by side.", "While one sign of carrier conducts, the coefficient depends on how the relaxation time changes with energy, and not on its length. The second set of values has scattering in proportion to the density of states, which in doped crystals missed measurements by more, nearly always falling short, and sometimes had the wrong sign.", "The highest power factor is sought among the dopings of 10¹⁷ to 10²¹ per cm³ that give the coefficient the carriers' own sign, and leave the Fermi level within 0.5 eV of the gap.", "Doping only moves the Fermi level in the static crystal's bands, which is crude at 10²¹ per cm³. Phonon drag and polarons are left out, and whether the crystal can be so doped or so heated isn't calculated.", "The remaining notes are on the crystal's structure and ground state.", "Sm is calculated as trivalent, with its 4f electrons held in the core, so their moment and levels are left out. Its PAW file is pslibrary's, regenerated with an added f projector that was set by agreement with VASP.", "Sm's empty 4f level may really lie below the conduction band, and narrow the gap.", "The gap in r²SCAN is typically 20 to 30% too narrow, by our tests.", "With spin–orbit coupling a gap in r²SCAN is usually too narrow, so it needn't be nearer the real one than the gap without.", "The ground state's values with spin–orbit coupling are our DFT code's without it, plus the changes that VASP finds in r²SCAN, since our DFT code can't add it with our PAW files that hold 4f electrons in the core."], "caution": "Some of these results are doubtful; see the notes after them.", "values": {"net_doping_per_cm3": [1e+18, 1e+19, 1e+20, 1e+21], "seebeck_coefficient_microvolt_per_K": {"300 K": [-332, -151, -42, null], "600 K": [-424, -232, -81, null], "900 K": [-478, -284, -114, null]}, "seebeck_coefficient_with_scattering_by_density_of_states_microvolt_per_K": {"300 K": [-279, -108, -14, null], "600 K": [-367, -178, -33, null], "900 K": [-417, -224, -55, null]}, "seebeck_coefficient_by_axis_microvolt_per_K": {"a": {"300 K": [-332, -151, -43, null], "600 K": [-424, -233, -83, null], "900 K": [-480, -286, -117, null]}, "c": {"300 K": [-333, -152, -39, null], "600 K": [-422, -230, -70, null], "900 K": [-470, -274, -94, null]}}, "conductivity_over_relaxation_time_1e18_per_ohm_m_s": {"300 K": [0.1, 1.0, 8.0, null], "600 K": [0.095, 0.93, 7.6, null], "900 K": [0.085, 0.83, 6.9, null]}, "conductivity_over_relaxation_time_by_axis_1e18_per_ohm_m_s": {"a": {"300 K": [0.13, 1.3, 10, null], "600 K": [0.12, 1.2, 9.7, null], "900 K": [0.11, 1.1, 8.9, null]}, "c": {"300 K": [0.048, 0.46, 3.7, null], "600 K": [0.044, 0.42, 3.4, null], "900 K": [0.038, 0.37, 2.9, null]}}, "fermi_level_above_the_conduction_band_bottom_eV": {"300 K": [-0.03, 0.05, 0.24, null], "600 K": [-0.13, 0.01, 0.22, null], "900 K": [-0.24, -0.06, 0.2, null]}, "conductivity_mass_in_electron_masses": {"300 K": [0.27, 0.28, 0.35, null], "600 K": [0.3, 0.3, 0.37, null], "900 K": [0.33, 0.34, 0.41, null]}, "seebeck_mass_in_electron_masses": {"300 K": [0.28, 0.29, 0.31, null], "600 K": [0.29, 0.29, 0.3, null], "900 K": [0.3, 0.3, 0.3, null]}, "highest_power_factor_over_relaxation_time_1e10_W_per_m_K2_s": {"300 K": 2.3, "600 K": 6.0, "900 K": 9.7}, "doping_at_that_power_factor_per_cm3": {"300 K": 1e+19, "600 K": 3e+19, "900 K": 5e+19}, "seebeck_coefficient_at_that_power_factor_microvolt_per_K": {"300 K": -136, "600 K": -145, "900 K": -157}}, "structure": {"cell": {"a": 3.951, "c": 9.713}, "sites": [["Sm", "1a", 0, 0, 0], ["Bi", "2h", 0.5, 0.5, 0.2569], ["O", "4i", 0, 0.5, 0.1466], ["I", "1b", 0, 0, 0.5]], "relaxed_in": "r²SCAN", "starting_structure": "a measured one from the Crystallography Open Database"}, "ground_state": {"method": "r²SCAN", "program": "our DFT code", "energy_above_hull_meV_per_atom": 0, "magnetic_order_without_4f_moments": "none"}, "notes_on_the_results": {"notes": ["The bands have a gap of 1.33 eV, against a gap of 1.67 eV without spin–orbit coupling. The 4f electrons of Sm are held in the core. That leaves out their moments, which would scatter the carriers, and their levels, which may lie in the gap and trap them.", "Within 0.3 eV of their bottom, the conduction bands have minima at Γ (one valley).", "The undoped values hang on the gap, and the coefficient above all on the assumption that electrons and holes have the same relaxation time. At 900 K they hold only for a perfect crystal, since a real one's defects can outnumber so few carriers. At 300 and 600 K the gap is too wide for the sums to give them.", "A null Seebeck coefficient at one doping is where the Fermi level would lie over 0.5 eV beyond the gap, which wasn't calculated.", "The remaining notes are on the crystal's structure and ground state.", "The ground state's band edges weren't searched for again with spin–orbit coupling, so its gap with that may be too wide."]}, "run_times": {"this_property": ["VASP, r²SCAN single point, 2 runs (8 atoms): 31 s (32 k-points, light settings) and 85 s (128 k-points) on 4 vCPUs (AMD EPYC).", "VASP, r²SCAN single point with band energies (8 atoms, 64 k-points, bands at 77 k-points): 3.3 min on 4 vCPUs (AMD EPYC).", "VASP, r²SCAN+SOC single point with band energies, 3 runs (8 atoms, 64 k-points): from 9.1 min (bands at 111 k-points) to 10 min (bands at 126 k-points) on 16 vCPUs, summing to 29 min.", "BoltzTraP2, band interpolation and Boltzmann transport (8 atoms, 5 bands, 237 irreducible k-points): 4 s on 4 vCPUs (AMD EPYC).", "BoltzTraP2, band interpolation and search for valleys (8 atoms, 5 bands, 237 irreducible k-points): 2 s on 4 vCPUs (AMD EPYC).", "Together these used 8.0 vCPU-hours."]}}